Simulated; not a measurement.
{"formula": "Hf2CoAl8", "space_group": "P4/mmm", "property": "orbital make-up of the electronic states", "method": {"name": "r²SCAN, with Löwdin's projections of the states", "program": "our DFT code", "known_error": "In our tests on 61 crystals, our DFT code and VASP agreed within 0.05 eV on a centre and 1 point on a share nine times in ten, but another choice of orbitals often changes a share by 10 to 60% of itself, and typically moves a centre by 0.1 eV, or by 0.3 for an early metal's d and 0.7 for a metal's p."}, "notes": ["Our DFT code projects the states on free atoms' orbitals, made orthogonal by Löwdin's method, and our own script averages over energy, so counts and shares are approximate.", "A shell's centre is the mean energy of the middle 80% of its filled states, over all its element's atoms, and its marks are the means around their 10% and 90% points. Its count includes its share of the bonds, so a formally empty shell has one too.", "Energies are from the Fermi level, and states are counted down to −12 eV, or −17 for Hf 5d and Al 3p. A shell may have gaps between its marks, so its centre is a mean and needn't be a level. Weight in a distant band can pull a mark far out, and the centre too.", "Densities of states are of both spins, and are converged to about 5%, except beside narrow peaks and in dips. Those at the Fermi level are averaged over about 0.1 eV, so beside a steep edge they take in its tail.", "The rest of the states lies in shells that aren't named, such as most elements' outer s, or in no orbital, as between the atoms. Most metals' empty p shells aren't projected on, so their neighbours' counts and shares take in part of that weight.", "These states are calculated without spin–orbit coupling, which would split Hf 5d.", "The remaining notes are on the crystal's structure and ground state.", "r²SCAN puts the magnetic metals Cr, Fe and Co too low in energy beside many of their compounds, so one that has been made can seem unstable, most of all where that element is among its competing phases."], "structure": {"cell": {"a": 4.074, "c": 10.676}, "sites": [["Hf", "2g", 0, 0, 0.3107], ["Co", "1a", 0, 0, 0], ["Al", "2e", 0, 0.5, 0.5], ["Al", "2h", 0.5, 0.5, 0.3084], ["Al", "4i", 0, 0.5, 0.1206]], "relaxed_in": "r²SCAN", "starting_structure": "a calculated one from the Alexandria database"}, "values": {"filled_shells": {"Hf 5d": {"electrons_per_atom": 3.5, "centre_eV": -2.92, "lower_mark_eV": -6.2, "upper_mark_eV": -0.7}, "Co 3d": {"electrons_per_atom": 8.2, "centre_eV": -2.14, "lower_mark_eV": -3.6, "upper_mark_eV": -1.0}, "Al 3p": {"electrons_per_atom": 2.1, "centre_eV": -4.08, "lower_mark_eV": -8.1, "upper_mark_eV": -1.2}}, "states_at_the_fermi_level_per_eV_per_atom": 0.29, "mean_states_per_eV_per_atom_in_ranges_from_the_fermi_level": {"−1.5 to 0 eV": 0.36, "−0.3 to 0 eV": 0.32, "0 to 0.3 eV": 0.32, "0 to 1.5 eV": 0.47}, "shares_at_the_fermi_level_percent": {"Al 3p": 39, "Hf 5d": 31, "Co 3d": 12, "the rest": 18}, "states_at_the_fermi_level_per_eV_per_atom_of_its_element": {"Hf 5d": 0.5, "Co 3d": 0.4, "Al 3p": 0.16}}, "ground_state": {"method": "r²SCAN", "program": "our DFT code", "energy_above_hull_meV_per_atom": 6, "magnetic_order": "none"}, "notes_on_the_results": {"notes": ["Within 1.5 eV of the Fermi level the density of states, per eV and atom and averaged over about 0.1 eV, is highest (0.66) at the lower end of that range. Within 1.5 eV of the Fermi level it is lowest (0.28) at −0.65 eV."]}, "run_times": {"this_property": ["Our DFT code, r²SCAN single point with density of states (11 atoms, 324 k-points, 1,536-point k-mesh for the density of states): 15 s on 16 vCPUs (AMD EPYC)."]}}